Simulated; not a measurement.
{"material": "amorphous SiO₂/largely crystalline HfO₂ with an oxide layer of 50% Gd and 50% Nb", "family": "dipole layers between amorphous silica and largely crystalline hafnia", "design": {"dopant": "Nb", "codopant": "Gd", "share": 50}, "added_cations_1e14_per_cm2": {"Gd": 3.63, "Nb": 3.63}, "method": "Learned potentials made this structure. NEP89 quenched the two films, and PET-MAD relaxed them, and then, with every mass set to 25 u, melted the middle of the stack at 5000 K, held it at 3200 K for 4.5 ps, cooled it to 1400 K in 9 ps and then to 100 K, and relaxed it. r²SCAN in VASP at 420 eV (PAW, Γ point, dipole correction) then relaxed it for up to 12 steps, towards 0.12 eV/Å. Atoms tagged 0 stayed where the potentials put them, and those tagged 2 moved as one body. A threshold shift is the vacuum step of a blank, which is the same stack with a layer of HfO₂, less this stack's. The learned potential is poor for open 4f shells, so it melted Y in place of Gd, and only the DFT relaxation tells the two apart. There Gd is trivalent, with its 4f electrons held in the core, so their levels are left out of the gap. Our DFT code has no PAW file of Eu, Gd or Yb with 4f in the core, so VASP calculated these cells. The undoped ones are our DFT code's.", "check_against_measurements": "This method missed its check: for six elements, differences between mean shifts were 0.32 V off, where 0.25 was allowed and predicting no change gives 0.44. That supports a large change's direction, and not its size. The other quantities are unchecked. Measured with Gd alone, in other stacks: about −0.35 V from a cap of unknown dose, though +0.11 V without the gate's silicon overlayer (Caraveo-Frescas et al., Applied Physics Letters, 2012). No measured shift was compared for Nb.", "limits": "There is no silicon channel, gate metal or fixed charge, and the layer was put at the interface by hand. The potentials have no explicit long-range electrostatics. PET-MAD's energies favour large dipoles more than r²SCAN's do, so it probably exaggerates differences between layers. The slab's free faces can set its gap. The melt's height is fixed by an assumed volume for each oxide, which the added thickness mostly repeats.", "note": "This is one small glass. Its step scatters from glass to glass by 0.6 to 1.2 V, depending on the layer, so only the mean of many is a prediction. A state's shares are of its weight inside VASP's PAW spheres, and another division would give other shares.", "zero_of_the_shifts": "The blank only adds HfO₂ to HfO₂, which should shift nothing, yet its vacuum step lies 0.26 ± 0.05 V from that of the stack with no layer, for an unknown cause. So the zero of these shifts is unsure by about that much, and those from the blank were mostly more negative than the measured ones. This layer's mean shift is negative from the blank and positive from the stack with no layer, so the calculation doesn't show which way it moves a threshold.", "threshold_shift_of_all_cells_V": {"mean": -0.213, "standard_error": 0.074, "cells": 127, "mean_from_the_stack_with_no_layer": 0.05}, "r2SCAN": {"vacuum_step_hafnia_less_silica_eV": 0.055, "slab_gap_eV": 2.397, "highest_filled_state_shares": {"Si": 0.0, "O": 0.87, "Hf": 0.13, "Gd": 0.0, "Nb": 0.0}, "lowest_empty_state_shares": {"Si": 0.01, "O": 0.16, "Hf": 0.01, "Gd": 0.03, "Nb": 0.78}, "threshold_shift_V": -1.302, "largest_force_left_eV_per_angstrom": 0.4, "dopants": {"Gd": {"effective_coordination_number": 5.7, "oxygen_bond_angstrom": 2.312, "share_of_its_oxygens_on_Si": 0.15, "share_of_its_oxygens_on_Hf": 0.7}, "Nb": {"effective_coordination_number": 4.68, "oxygen_bond_angstrom": 1.937, "share_of_its_oxygens_on_Si": 0.28, "share_of_its_oxygens_on_Hf": 0.5}}, "Si_O_Si_bridges": 45, "oxygens_on_one_Si": 6, "O_O_bonds": 0}, "structure_from_the_learned_potentials": {"cell_angstrom": [10.5, 10.5, 30.0], "elements": "Si O O O O O O Si O Si O O Si O Si Si O O O O O O O Si O Si Si Si O Si O O Si O Si O O O Si Si O O O O O O Si Si O O O O O O Si Si O O O O O Si Si O O O O Si O Si O Si Hf O O Hf O O Hf Hf Hf O O Hf O O Hf O O O O O O Hf Hf O O Hf O O O O O O O O Hf O O Hf O O Hf Hf O O Hf O O O O O O Hf O Hf O O O Hf O O O Hf Hf Hf Hf O O O O O Hf Hf Gd O Gd O O Nb Gd O O O O O O O Nb O O O O O Nb Nb O Gd", "tags": "111010101010111010011001010101100011111010010110000111001101001101000001211112221112221121212212111211121112221221221211222121111212212121212222111111111111111111111111", "positions_angstrom": [[7.32, 4.082, 12.196], [2.808, 10.06, 11.549], [0.364, 3.285, 15.082], [4.388, 4.452, 6.358], [1.383, 5.534, 13.706], [7.135, 4.186, 6.291], [1.987, 2.086, 12.082], [8.097, 5.47, 6.667], [6.87, 2.548, 12.373], [2.338, 1.19, 6.103], [6.339, 1.297, 10.126], [5.652, 2.505, 7.736], [5.734, 7.486, 9.868], [7.15, 6.695, 10.034], [9.225, 7.393, 14.253], [0.326, 8.301, 8.728], [6.028, 4.821, 15.906], [5.387, 7.601, 8.336], [7.51, 8.94, 7.269], [6.312, 10.488, 12.598], [10.411, 8.464, 14.585], [2.685, 3.723, 8.071], [7.8, 0.941, 7.86], [1.354, 3.395, 11.319], [9.202, 10.196, 5.714], [6.032, 1.355, 11.733], [0.176, 9.542, 6.045], [2.391, 5.956, 12.512], [9.549, 5.746, 5.966], [3.112, 1.149, 11.38], [2.313, 4.728, 11.417], [5.148, 8.707, 6.074], [6.307, 1.23, 8.508], [0.181, 9.492, 7.66], [1.772, 8.853, 11.212], [6.118, 5.12, 12.461], [9.681, 7.986, 9.872], [4.692, 6.664, 10.8], [7.363, 5.216, 9.394], [5.132, 10.328, 6.33], [8.382, 4.298, 13.389], [1.743, 5.409, 6.13], [5.978, 4.854, 8.572], [2.102, 7.412, 11.866], [0.517, 6.892, 7.938], [3.3, 1.605, 9.825], [5.193, 6.419, 12.346], [0.481, 6.482, 6.364], [0.49, 7.967, 5.578], [2.345, 2.781, 5.645], [3.814, 0.568, 5.785], [5.904, 8.97, 10.486], [1.662, 8.675, 9.601], [3.863, 6.114, 13.2], [2.765, 4.144, 6.5], [6.256, 7.944, 7.006], [7.776, 4.253, 10.629], [7.814, 7.908, 14.778], [8.501, 5.274, 8.242], [4.482, 1.587, 12.072], [6.557, 0.323, 5.668], [7.849, 10.387, 6.598], [6.602, 9.043, 11.948], [0.309, 9.26, 11.794], [1.267, 0.123, 5.473], [1.076, 2.881, 9.801], [5.297, 0.058, 7.956], [2.272, 2.344, 8.816], [1.971, 1.234, 7.686], [5.749, 4.013, 7.182], [7.004, 6.656, 6.387], [9.533, 8.301, 11.478], [9.971, 2.263, 24.092], [7.221, 0.278, 17.85], [10.304, 0.474, 20.771], [0.452, 5.648, 20.463], [8.932, 10.334, 15.685], [3.574, 4.012, 24.518], [2.131, 7.51, 22.996], [4.722, 5.76, 24.084], [3.091, 4.157, 19.21], [2.241, 0.19, 20.892], [4.346, 5.825, 18.597], [9.97, 5.762, 24.1], [5.971, 5.761, 22.5], [6.013, 0.51, 24.466], [9.386, 2.072, 20.822], [1.986, 4.207, 20.84], [8.822, 7.513, 24.527], [4.418, 7.369, 20.671], [8.825, 0.519, 24.526], [4.314, 8.898, 18.403], [8.823, 4.011, 24.522], [4.72, 9.258, 24.09], [0.434, 9.184, 20.38], [0.721, 9.256, 22.515], [7.088, 8.171, 17.581], [8.277, 4.096, 18.768], [1.87, 9.783, 15.566], [0.764, 4.014, 24.465], [7.134, 7.728, 20.412], [1.803, 7.523, 20.904], [1.732, 5.904, 18.919], [3.249, 9.259, 22.702], [9.853, 7.322, 20.414], [10.193, 7.991, 17.275], [3.037, 7.47, 19.271], [8.501, 2.263, 22.703], [0.765, 0.512, 24.465], [7.387, 7.512, 22.993], [1.812, 9.172, 18.823], [3.573, 7.51, 24.517], [9.972, 9.262, 24.102], [5.728, 6.014, 20.367], [8.5, 9.264, 22.716], [3.245, 5.761, 22.701], [7.03, 9.805, 19.597], [0.728, 2.261, 22.509], [7.31, 3.735, 20.748], [5.272, 0.367, 20.078], [0.719, 5.765, 22.513], [3.252, 2.259, 22.708], [6.014, 4.017, 24.465], [5.689, 2.427, 20.33], [3.574, 0.508, 24.521], [3.409, 0.222, 19.357], [4.738, 4.205, 20.561], [3.705, 2.245, 19.336], [7.05, 5.781, 18.706], [7.388, 0.513, 22.998], [9.006, 9.341, 19.301], [8.499, 5.764, 22.712], [6.013, 7.507, 24.461], [8.586, 7.376, 18.765], [7.384, 4.014, 22.993], [8.684, 1.479, 17.009], [4.72, 2.26, 24.097], [8.348, 3.46, 16.848], [5.974, 2.267, 22.514], [0.215, 0.863, 16.999], [0.764, 7.513, 24.474], [5.974, 9.256, 22.508], [2.136, 4.01, 22.992], [2.137, 0.509, 22.994], [6.886, 9.628, 15.831], [4.23, 2.666, 16.098], [5.635, 6.624, 16.941], [8.185, 9.11, 11.741], [9.788, 4.044, 20.368], [5.962, 3.05, 16.448], [0.833, 5.811, 16.886], [3.251, 0.461, 17.307], [2.667, 7.337, 16.926], [1.946, 3.839, 17.486], [9.43, 7.089, 12.61], [7.57, 0.862, 20.842], [8.96, 2.123, 18.892], [9.656, 5.606, 18.334], [3.326, 9.103, 16.648], [6.917, 1.6, 15.673], [0.012, 3.769, 12.102], [5.98, 7.788, 12.784], [9.72, 6.005, 15.043], [6.247, 3.033, 18.393], [0.052, 9.483, 16.189], [10.222, 4.458, 13.871], [4.859, 8.665, 15.707], [2.039, 2.072, 16.31]]}, "structure_after_r2SCAN": {"cell_angstrom": [10.5, 10.5, 30.0], "elements": "Si O O O O O O Si O Si O O Si O Si Si O O O O O O O Si O Si Si Si O Si O O Si O Si O O O Si Si O O O O O O Si Si O O O O O O Si Si O O O O O Si Si O O O O Si O Si O Si Hf O O Hf O O Hf Hf Hf O O Hf O O Hf O O O O O O Hf Hf O O Hf O O O O O O O O Hf O O Hf O O Hf Hf O O Hf O O O O O O Hf O Hf O O O Hf O O O Hf Hf Hf Hf O O O O O Hf Hf Gd O Gd O O Nb Gd O O O O O O O Nb O O O O O Nb Nb O Gd", "tags": "111010101010111010011001010101100011111010010110000111001101001101000001211112221112221121212212111211121112221221221211222121111212212121212222111111111111111111111111", "positions_angstrom": [[7.299, 4.097, 12.114], [2.793, 10.135, 11.525], [0.464, 3.139, 14.794], [4.388, 4.452, 6.358], [1.435, 5.605, 13.79], [7.135, 4.186, 6.291], [2.057, 2.221, 12.134], [8.097, 5.47, 6.667], [6.914, 2.556, 12.309], [2.338, 1.19, 6.103], [6.348, 1.285, 10.115], [5.652, 2.505, 7.736], [5.702, 7.51, 9.877], [7.126, 6.716, 10.026], [9.563, 7.716, 14.12], [0.326, 8.301, 8.728], [6.622, 5.51, 15.224], [5.387, 7.601, 8.336], [7.51, 8.94, 7.269], [6.385, 10.515, 12.615], [10.932, 8.562, 14.368], [2.685, 3.723, 8.071], [7.8, 0.941, 7.86], [1.339, 3.499, 11.364], [9.202, 10.196, 5.714], [6.065, 1.352, 11.719], [0.176, 9.542, 6.045], [2.39, 6.041, 12.552], [9.549, 5.746, 5.966], [3.114, 1.217, 11.399], [2.308, 4.831, 11.445], [5.148, 8.707, 6.074], [6.307, 1.23, 8.508], [0.181, 9.492, 7.66], [1.769, 8.92, 11.202], [6.019, 5.036, 12.332], [9.633, 8.031, 9.794], [4.668, 6.684, 10.807], [7.357, 5.243, 9.381], [5.132, 10.328, 6.33], [8.324, 4.442, 13.285], [1.743, 5.409, 6.13], [5.978, 4.854, 8.572], [2.084, 7.508, 11.929], [0.517, 6.892, 7.938], [3.307, 1.636, 9.833], [5.198, 6.401, 12.336], [0.481, 6.482, 6.364], [0.49, 7.967, 5.578], [2.345, 2.781, 5.645], [3.814, 0.568, 5.785], [5.835, 8.982, 10.531], [1.67, 8.649, 9.598], [3.873, 6.188, 13.224], [2.765, 4.144, 6.5], [6.256, 7.944, 7.006], [7.796, 4.26, 10.575], [8.19, 8.364, 14.637], [8.501, 5.274, 8.242], [4.517, 1.578, 12.076], [6.557, 0.323, 5.668], [7.849, 10.387, 6.598], [6.609, 9.046, 11.962], [0.284, 9.423, 11.635], [1.267, 0.123, 5.473], [1.108, 2.917, 9.847], [5.297, 0.058, 7.956], [2.272, 2.344, 8.816], [1.971, 1.234, 7.686], [5.749, 4.013, 7.182], [7.004, 6.656, 6.387], [9.531, 8.426, 11.369], [10.66, 2.988, 23.349], [8.033, 1.073, 17.268], [11.132, 1.246, 19.877], [1.137, 6.308, 19.744], [9.632, 10.86, 15.097], [4.262, 4.736, 23.776], [2.819, 8.235, 22.254], [5.41, 6.485, 23.342], [3.767, 4.869, 18.471], [3.003, 0.86, 20.162], [5.031, 6.524, 17.868], [10.658, 6.487, 23.358], [6.66, 6.486, 21.757], [6.702, 1.235, 23.724], [10.117, 2.76, 20.1], [2.657, 4.891, 20.096], [9.51, 8.238, 23.785], [5.151, 8.079, 19.916], [9.513, 1.244, 23.784], [4.969, 9.609, 17.67], [9.511, 4.736, 23.78], [5.408, 9.982, 23.348], [1.153, 9.892, 19.672], [1.409, 9.98, 21.773], [7.684, 9.04, 17.26], [8.954, 4.815, 18.114], [2.407, 10.367, 14.822], [1.453, 4.738, 23.722], [7.884, 8.252, 19.928], [2.532, 8.255, 20.168], [2.437, 6.588, 18.21], [3.937, 9.984, 21.96], [10.599, 8.017, 19.806], [10.833, 8.614, 16.924], [3.744, 8.155, 18.559], [9.189, 2.988, 21.96], [1.453, 1.237, 23.722], [8.075, 8.237, 22.251], [2.496, 9.859, 18.056], [4.261, 8.235, 23.775], [10.66, 9.986, 23.36], [6.421, 6.684, 19.661], [9.188, 9.989, 21.973], [3.934, 6.486, 21.959], [7.718, 10.509, 18.921], [1.416, 2.986, 21.767], [7.926, 4.515, 19.994], [5.972, 1.102, 19.302], [1.408, 6.49, 21.771], [3.94, 2.984, 21.966], [6.702, 4.742, 23.723], [6.346, 3.145, 19.622], [4.262, 1.233, 23.779], [4.104, 0.94, 18.612], [5.374, 4.897, 19.831], [4.379, 2.95, 18.568], [7.745, 6.503, 17.979], [8.076, 1.238, 22.256], [9.655, 10.016, 18.822], [9.187, 6.488, 21.97], [6.701, 8.232, 23.718], [9.257, 8.052, 18.295], [8.073, 4.738, 22.251], [9.5, 2.184, 16.312], [5.408, 2.985, 23.355], [8.993, 4.187, 16.071], [6.662, 2.992, 21.772], [0.91, 1.347, 16.584], [1.452, 8.238, 23.732], [6.662, 9.981, 21.766], [2.824, 4.735, 22.25], [2.825, 1.234, 22.252], [7.469, 10.443, 15.384], [4.925, 3.269, 15.334], [6.429, 7.382, 16.222], [8.161, 9.182, 11.615], [10.408, 4.754, 19.79], [6.65, 3.722, 15.758], [1.477, 6.573, 16.163], [3.886, 1.151, 16.55], [3.275, 7.998, 16.205], [2.598, 4.524, 16.735], [9.547, 7.259, 12.506], [8.29, 1.631, 20.11], [9.762, 2.944, 18.139], [10.348, 6.266, 17.806], [3.936, 9.771, 15.935], [7.678, 2.224, 15.044], [0.015, 3.931, 12.153], [6.09, 7.719, 12.768], [9.835, 6.302, 14.919], [6.94, 3.739, 17.694], [0.724, 10.061, 15.75], [10.108, 4.58, 13.982], [5.507, 9.336, 15.03], [2.69, 2.727, 15.603]]}, "run_times": ["melt and quench of 2 cells with the learned potential PET-MAD, 64 runs (168 atoms): 2,176 to 6,065 s each on 4 vCPUs (AMD EPYC, Intel Xeon).", "r²SCAN relaxation in VASP, 128 runs (168 atoms): 936 to 8,833 s each on 16 vCPUs (AMD EPYC, Intel Xeon).", "HSE06 single point in VASP, 4 runs (168 atoms): 1,689 to 2,091 s each on 16 vCPUs (AMD EPYC)."]}